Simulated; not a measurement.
{"formula": "ScSeI", "space_group": "Pmmn", "property": "spin–orbit splittings at the band edges", "method": {"name": "r²SCAN with spin–orbit coupling", "program": "dft", "known_error": "In our tests on 11 semiconductors with no atom heavier than tellurium, r²SCAN's split-off energies were typically 5% under the measured ones (in Carrier and Wei, arXiv:cond-mat/0403409), while its gaps are usually too narrow, and its spin splittings have had only one test against measurement (Sakano et al., arXiv:1205.3005)."}, "notes": ["The bands, and so the gap, were made self-consistent with spin–orbit coupling, with no atom moved.", "The crystal has an inversion, which with time reversal keeps every level twofold, so no band's spins are split.", "Coordinates of k are in the reciprocal axes of the conventional cell.", "The remaining notes are on the crystal's structure and ground state.", "The gap in r²SCAN+rVV10 is typically 20 to 30% too narrow, by our tests.", "With spin–orbit coupling a gap in r²SCAN+rVV10 is usually too narrow, so it needn't be nearer the real one than the gap without."], "structure": {"origin_choice": 2, "cell": {"a": 3.962, "b": 5.349, "c": 8.718}, "sites": [["Sc", "2a", 0.25, 0.25, 0.1176], ["Se", "2b", 0.25, 0.75, 0.0927], ["I", "2b", 0.25, 0.75, 0.6427]], "relaxed_in": "r²SCAN+rVV10", "starting_structure": "a calculated one, made by putting other elements into a structure from the Materials Project or the Crystallography Open Database and relaxing it with the learned potential PET-OMat"}, "values": {"r²SCAN_gap_without_the_coupling_eV": 1.71, "r²SCAN_gap_with_the_coupling_eV": 1.52, "valence_top_at": "Γ", "conduction_bottom_at": "zone-boundary point k = (0.5, 0, 0)", "valence_split_off_energy_eV": 0.74, "valence_spin_splitting_meV": 0, "valence_spin_splitting_coefficient_α_eV_Å": 0, "conduction_spin_splitting_meV": 0, "conduction_spin_splitting_coefficient_α_eV_Å": 0}, "ground_state": {"method": "r²SCAN+rVV10", "program": "dft", "energy_above_hull_meV_per_atom": 0, "magnetic_order": "none"}, "notes_on_the_results": {"notes": ["Without the coupling, the valence edge at Γ has three levels within 300 meV. With it, the second pair of levels there lies 182 meV lower than the first, and the third 863 meV lower. That fits one threefold level which the crystal field has split, with a split-off energy of 742 meV, though the levels' orbitals weren't examined.", "Without the coupling, the conduction edge isn't a threefold level that lies clear of the other bands, so it gets no split-off energy."]}, "run_times": {"this_property": ["r²SCAN single point, 2 runs (6 atoms): 9 s (48 k-points) and 12 s (210 k-points) on 4 vCPUs (Intel Xeon).", "r²SCAN single point with band energies, 2 runs (6 atoms, 48 k-points): 12 s (bands at 8 k-points) and 23 s (bands at 85 k-points) on 4 vCPUs (Intel Xeon).", "r²SCAN+SOC single point with band energies (6 atoms, 48 k-points, with a search for the band edges over many further k-points): 13 s on 16 vCPUs (Intel Xeon).", "Together these used 7.2 vCPU-minutes."]}}